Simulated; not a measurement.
{"material": "amorphous Zr₉₂Al₈ oxynitride with 41% N", "family": "amorphous high-κ oxides", "design": {"base": "Zr", "second": "Al", "second_percent": 8, "third": null, "third_percent": 0, "fourth": null, "fourth_percent": 0, "nitrogen": 41}, "nominal_atomic_percent": {"Al": 3.05, "N": 25.39, "O": 36.54, "Zr": 35.03}, "method": "One cell of this glass, which learned potentials quenched from the melt and DFT then relaxed. One cell's values scatter about the glass's. Springs kept the hot anions from pairing. So fast a quench leaves more disorder than a real glass has, and the composition may really crystallise or unmix. VASP then calculated the cells in r²SCAN+rVV10 at one k-point, without spin. A cell counts as relaxed if no force is over 0.15 eV/Å. A learned potential proposes how the ions follow a strain or a field, and directions in which it slides are pinned. That can leave one cell's modulus a fifth too high. The moduli are Voigt's averages, an upper bound. Neighbours are counted within 1.32 times the cation's usual distance to its three nearest anions, and their means are over the cations. The mean bond length averages each kind of bond's median. The formation energy is from the elements' crystals and molecules, whose runs had their own cutoff and k-meshes, with no correction. The electrons' responses are plain r²SCAN's. The spectrum is of independent electrons on a finer mesh, with the empty bands raised by HSE06's shift. Tauc's line is fitted where α is 30,000 to 200,000 per cm, and no gap is given where it ends well below the cells' lowest transitions. The index is at 633 nm, from ε∞ in a finite field, with that spectrum's dispersion.", "check_against_measurements": {"summary": "Against measurements on dense films and bulk glasses of oxides and oxynitrides, this method's mean error, and its root-mean-square error in a change, were: density 1% low and 5% (45 cases); Young's modulus 18% low and 21% (29 cases); index 1% high and 3% (34 cases); dielectric constant κ 3% low and 37% (76 cases); Tauc gap 13% low and 23% (31 cases, and 1 with no value). Over amorphous materials of all sorts, they were 1% high and 2% for 50 bond lengths, and 1% high and 13% for 53 coordination numbers. No formation energy or thermal conductivity was compared.", "properties": {"density": {"bar": "met", "least_change_taken_as_resolved": "12%"}, "Young's modulus": {"bar": "missed, with an error in a change of 21% (23% among films), against a bar of 11% and 64% for predicting no change", "least_change_taken_as_resolved": "26%"}, "refractive index": {"bar": "missed, with an error in a change of 4.1% among films, against a bar of 3.5% and 19% for predicting no change", "least_change_taken_as_resolved": "7%"}, "dielectric constant κ": {"bar": "missed, with an error in a change of 37% (45% among films), against a bar of 15% and 90% for predicting no change", "least_change_taken_as_resolved": "57%"}, "Tauc gap": {"bar": "missed, with an error in a change of 23%, against a bar of 9% and 39% for predicting no change", "least_change_taken_as_resolved": "26%"}, "mean bond length": {"bar": "missed, with an error in a change of 2.7% among films, against a bar of 2% and 22% for predicting no change", "least_change_taken_as_resolved": "4%"}, "mean coordination number": {"bar": "missed, with an error in a change of 13% (15% among films), against a bar of 10% and 69% for predicting no change", "least_change_taken_as_resolved": "17%"}}}, "known_limit": "In the comparison with measurements, five of nine films with much La or Zr had a calculated κ of 1.6 to 1.8 times the measured one, though two of LaLuO₃ had a third too little. So a rise in κ that comes from adding either may not be real.", "atoms_in_the_cell": {"Al": 3, "N": 25, "O": 35, "Zr": 34}, "density_g_per_cm3": 5.414, "youngs_modulus_gpa": 159.271, "mean_coordination": 5.892, "mean_bond_length_angstrom": 2.142, "formation_energy_ev_per_atom": -2.76, "static_dielectric_constant": 27.953, "refractive_index": 2.512, "tauc_gap_ev": 3.208, "bulk_modulus_gpa": 143.116, "shear_modulus_gpa": 60.581, "electronic_dielectric_constant": 5.884, "hse06_gap_between_levels_at_gamma_ev": 3.431, "failures": [], "structure_from_the_learned_potential": {"cubic_cell_side_angstrom": 10.793, "positions_angstrom": {"Al": [[6.52, 0.027, 7.5], [8.907, 6.474, 8.339], [4.196, 9.82, 6.16]], "N": [[5.209, 8.93, 4.816], [4.124, 6.692, 8.536], [5.247, 9.541, 7.684], [10.493, 2.502, 8.681], [10.449, 0.393, 5.978], [0.45, 8.379, 6.514], [2.624, 0.177, 6.137], [1.43, 2.864, 6.343], [2.443, 9.048, 3.18], [5.664, 6.426, 0.268], [7.346, 9.201, 3.082], [5.091, 3.999, 9.769], [8.46, 6.355, 4.002], [10.389, 9.126, 3.689], [0.289, 10.3, 8.71], [4.076, 0.891, 2.441], [4.347, 3.164, 4.653], [10.177, 7.072, 0.969], [9.483, 1.195, 3.315], [3.736, 4.118, 1.659], [0.527, 6.274, 3.568], [8.028, 0.211, 8.596], [5.65, 6.663, 3.203], [8.464, 8.708, 5.776], [9.505, 3.263, 6.242]], "O": [[3.56, 9.281, 10.386], [4.863, 0.564, 5.112], [9.411, 5.961, 6.686], [0.478, 4.337, 1.233], [8.499, 4.436, 1.167], [1.654, 1.229, 0.879], [4.674, 1.207, 10.285], [2.28, 6.462, 1.099], [1.61, 5.608, 6.797], [1.714, 3.299, 3.863], [1.232, 7.499, 9.361], [7.004, 3.595, 6.789], [3.3, 5.656, 4.117], [1.901, 4.404, 9.82], [6.924, 1.32, 1.081], [6.282, 3.674, 1.684], [9.212, 8.144, 8.791], [1.26, 0.741, 3.661], [6.41, 6.078, 6.059], [4.764, 8.992, 2.03], [3.023, 8.296, 5.879], [4.094, 4.005, 7.233], [2.333, 1.844, 9.042], [7.305, 5.872, 8.818], [7.521, 0.618, 6.09], [7.732, 3.103, 9.515], [9.4, 10.104, 0.574], [9.506, 3.793, 3.641], [6.901, 3.759, 4.111], [5.588, 1.565, 7.494], [6.598, 9.123, 10.65], [10.071, 5.369, 9.104], [9.852, 1.999, 0.845], [6.935, 1.255, 3.685], [1.064, 9.538, 0.941]], "Zr": [[10.043, 7.39, 5.096], [1.293, 9.736, 5.038], [6.998, 4.651, 10.574], [2.045, 7.4, 7.461], [8.209, 2.577, 2.324], [1.966, 4.858, 2.56], [2.795, 4.225, 5.682], [3.029, 10.163, 1.289], [1.187, 1.026, 7.521], [3.106, 1.471, 4.285], [4.893, 2.286, 1.101], [3.868, 7.732, 3.875], [6.903, 7.678, 4.803], [5.533, 5.365, 7.76], [0.747, 8.0, 2.383], [0.831, 2.665, 10.439], [0.098, 4.144, 7.461], [5.151, 4.641, 3.234], [6.377, 7.856, 1.652], [3.893, 5.493, 10.664], [8.22, 4.678, 5.384], [0.614, 5.916, 10.56], [10.659, 8.967, 10.081], [10.7, 2.284, 4.735], [9.599, 5.577, 2.456], [8.443, 2.254, 7.923], [10.745, 0.467, 1.852], [8.636, 10.389, 4.365], [5.647, 10.439, 3.371], [9.564, 9.772, 7.323], [7.711, 10.782, 10.612], [4.241, 2.404, 8.717], [5.015, 8.446, 9.38], [6.121, 2.225, 5.407]]}}, "structure_relaxed_by_dft": {"cubic_cell_side_angstrom": 10.788, "positions_angstrom": {"Al": [[6.553, 0.027, 7.536], [8.896, 6.471, 8.336], [4.233, 9.833, 6.152]], "N": [[5.214, 8.981, 4.761], [4.149, 6.586, 8.512], [5.345, 9.482, 7.615], [10.443, 2.504, 8.672], [10.408, 0.406, 5.991], [0.472, 8.37, 6.472], [2.637, 0.177, 6.168], [1.4, 2.865, 6.35], [2.414, 8.992, 3.34], [5.667, 6.383, 0.231], [7.324, 9.191, 3.031], [5.033, 3.809, 9.974], [8.457, 6.365, 3.992], [10.387, 9.17, 3.638], [0.306, 10.278, 8.694], [4.057, 0.953, 2.428], [4.35, 3.171, 4.697], [10.195, 7.099, 0.957], [9.5, 1.211, 3.31], [3.75, 4.153, 1.73], [0.528, 6.297, 3.546], [8.056, 0.204, 8.637], [5.602, 6.706, 3.187], [8.461, 8.736, 5.744], [9.491, 3.281, 6.233]], "O": [[3.599, 9.172, 10.132], [4.849, 0.58, 5.09], [9.376, 5.983, 6.676], [0.464, 4.335, 1.253], [8.51, 4.448, 1.141], [1.629, 1.269, 0.873], [4.315, 1.039, 10.451], [2.288, 6.43, 1.098], [1.614, 5.601, 6.828], [1.705, 3.315, 3.889], [1.253, 7.47, 9.376], [6.973, 3.619, 6.803], [3.297, 5.634, 4.184], [1.886, 4.385, 9.837], [6.859, 1.288, 1.056], [6.317, 3.676, 1.738], [9.23, 8.134, 8.791], [1.256, 0.776, 3.703], [6.342, 6.077, 5.985], [4.728, 9.128, 1.863], [3.104, 8.284, 5.979], [4.076, 3.926, 7.327], [2.255, 1.847, 9.054], [7.275, 5.888, 8.79], [7.537, 0.67, 6.143], [7.696, 3.124, 9.486], [9.479, 10.066, 0.618], [9.476, 3.808, 3.631], [6.884, 3.729, 4.143], [5.577, 1.529, 7.58], [6.648, 9.094, 10.587], [10.047, 5.364, 9.107], [9.804, 1.948, 0.849], [6.969, 1.216, 3.698], [1.231, 9.545, 0.892]], "Zr": [[10.036, 7.416, 5.071], [1.319, 9.75, 5.045], [6.984, 4.643, 10.596], [2.066, 7.397, 7.496], [8.229, 2.563, 2.292], [1.948, 4.87, 2.597], [2.8, 4.211, 5.736], [3.18, 10.396, 0.869], [1.175, 1.009, 7.511], [3.119, 1.494, 4.246], [4.865, 2.385, 1.097], [3.822, 7.718, 3.994], [6.897, 7.715, 4.752], [5.594, 5.299, 7.669], [0.825, 8.035, 2.375], [0.753, 2.677, 10.452], [0.081, 4.154, 7.464], [5.165, 4.672, 3.278], [6.287, 7.892, 1.611], [3.862, 5.482, 10.658], [8.214, 4.685, 5.356], [0.601, 5.909, 10.558], [10.701, 8.944, 10.095], [10.686, 2.312, 4.732], [9.595, 5.609, 2.434], [8.438, 2.241, 7.925], [0.01, 0.426, 1.902], [8.629, 10.417, 4.353], [5.618, 10.466, 3.299], [9.55, 9.763, 7.33], [7.772, 10.743, 10.66], [4.179, 2.345, 8.764], [5.133, 8.337, 9.268], [6.12, 2.209, 5.421]]}}, "run_times": ["melt and quench on the learned potential PET-MAD-S 1.6 (with VASP's single points, to correct its pressure), 6 runs (97 to 100 atoms): 6,490 to 10,380 s each on 4 vCPUs (AMD EPYC).", "r²SCAN+rVV10 relaxation in VASP, 6 runs (97 to 100 atoms): 478 to 1,102 s each on 16 vCPUs (AMD EPYC, Intel Xeon).", "r²SCAN response to a field in VASP, 4 runs (97 to 100 atoms): 1,044 to 2,534 s each on 16 vCPUs (AMD EPYC, Intel Xeon).", "r²SCAN+rVV10 force constants in VASP, 4 runs (97 to 100 atoms): 469 to 1,077 s each on 16 vCPUs (AMD EPYC, Intel Xeon).", "r²SCAN+rVV10 elastic constants in VASP, 6 runs (97 to 100 atoms): 580 to 1,134 s each on 16 vCPUs (AMD EPYC, Intel Xeon).", "HSE06 levels in VASP, 4 runs (97 to 100 atoms): 178 to 297 s each on 16 vCPUs (AMD EPYC, Intel Xeon).", "r²SCAN optical spectrum in VASP, 4 runs (97 to 100 atoms): 522 to 1,133 s each on 16 vCPUs (AMD EPYC, Intel Xeon)."]}